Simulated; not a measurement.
{"formula": "PdAg8Au3", "space_group": "P2/m", "property": "electric field gradients and quadrupole couplings", "method": {"name": "r²SCAN", "program": "our DFT code", "known_error": "These runs use's own PAW data, which differ from the ground state's."}, "notes": ["The gradients are for atoms at rest. Vzz is the tensor's principal value of largest size. A coupling is the size of eQVzz/h, for the isotope's tabulated quadrupole moment Q (Stone, IAEA, INDC(NDS)-0833, 2021). A site's number counts its element's sites in the structure's order.", "Spin–orbit coupling is left out, which can move the gradients at and beside Au. In our tests it moved some heavy elements' by next to nothing, and Bi's in Bi₂Se₃ by over half."], "caution": "Some of these results are doubtful; see the notes after them.", "structure": {"cell": {"a": 5.021, "b": 5.771, "c": 7.075, "beta": 90.63}, "sites": [["Pd", "1a", 0, 0, 0], ["Ag", "2j", 0.5, 0.2473, 0], ["Ag", "2m", 0.3315, 0, 0.332], ["Ag", "4o", 0.1657, 0.2474, 0.6692], ["Au", "1b", 0, 0.5, 0], ["Au", "2n", 0.3332, 0.5, 0.3352]], "relaxed_in": "r²SCAN", "starting_structure": "a calculated one from the Alexandria database"}, "values": {"sites": {"Pd": {"Vzz_1e21_V_per_m2": -1.28, "asymmetry": 0.48, "isotope": "105Pd", "quadrupole_coupling_size_MHz": 20.5, "highest_NQR_line_MHz": 5.91}, "Ag1": {"Vzz_1e21_V_per_m2": -2.63, "asymmetry": 0.26}, "Ag2": {"Vzz_1e21_V_per_m2": 1.55, "asymmetry": 0.54}, "Ag3": {"Vzz_1e21_V_per_m2": -2.32, "asymmetry": 0.39}, "Au1": {"Vzz_1e21_V_per_m2": 7.95, "asymmetry": 0.3, "Vzz_axis": "at 43° to its shortest bond (to Ag)", "isotope": "197Au", "quadrupole_coupling_size_MHz": 105, "highest_NQR_line_MHz": 53.3}, "Au2": {"Vzz_1e21_V_per_m2": -6.59, "asymmetry": 0.64, "Vzz_axis": "towards a neighbouring Au", "isotope": "197Au", "quadrupole_coupling_size_MHz": 87.2, "highest_NQR_line_MHz": 46.5}}}, "ground_state": {"method": "r²SCAN", "program": "our DFT code", "energy_above_hull_meV_per_atom": 7, "magnetic_order": "none"}, "notes_on_the_results": {"notes": ["By Löwdin's projections in our DFT code, Au1's d orbitals hold 9.78 electrons, and dxy + dx²−y² − (dxz + dyz)/2 − dz² is −0.01, with z along the axis of Vzz; Au2's d orbitals hold 9.80 electrons, and dxy + dx²−y² − (dxz + dyz)/2 − dz² is +0.02, with z along the axis of Vzz. These counts move charge from anions to cations, so they compare only between sites with like neighbours, and to about 0.03 electron. A positive imbalance makes Vzz more positive, but uneven p orbitals, which aren't counted, often outweigh it.", "The gradient at Pd is what is left of large parts that cancel. In our repeats of gradients over 0.3 × 10²¹ V/m² that passed our other checks, our DFT code's and VASP's sizes differed by over a quarter at 3 of 36 sites of Pd.", "The gradient at Au1 and Au2 is less sure than the known error says. Those of linear gold(I) were 11 to 38% too small, and those of square-planar gold(III) up to 1.9 mm/s off, most of all where the measured one is near zero.", "At Pd, Ag1, Ag2 and Ag3, a coarser mesh of k-points may change the gradient by up to a quarter, or by 0.04 × 10²¹ V/m² where it is small."]}, "run_times": {"this_property": ["Our DFT code, r²SCAN single point with electric field gradients (12 atoms, 936 k-points): 64 s on 16 vCPUs (Intel Xeon).", "Our DFT code, r²SCAN single point with electric field gradients on a coarser k-mesh as a check (12 atoms, 420 k-points): 41 s on 4 vCPUs (Intel Xeon).", "Our DFT code, r²SCAN single point (12 atoms, 420 k-points): 27 s on 16 vCPUs (AMD EPYC).", "Together these used 27 vCPU-minutes."]}}